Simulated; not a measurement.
{"formula": "Rb3Li2HgF8", "space_group": "P-3m1", "property": "relaxed structure and formation energy", "method": {"name": "r²SCAN", "program": "dft", "known_error": "On oxides and halides in our tests, it missed measured formation enthalpies by 0.07 eV per atom and volumes by 1% on average. Its competing phases and elements may have used any of our builds. Put on one zero, their energies agreed within 0.13 meV per atom in nine of ten, but about one magnetic run in fifty ended in another state."}, "notes": ["A learned potential took the relaxation's first steps, and DFT finished it. No distortion of lower symmetry was looked for, except any that an order of spins or orbitals brings, so the crystal may be unstable against one.", "The values with spin–orbit coupling rest on a further run, with no atom moved and the spins started along c. All the others leave it out.", "The hull is built from a list of measured and predicted phases of these elements, in the same method. Most of those were relaxed by a learned potential and then loosely by DFT, which in a few left the potential's cell as it was.", "The states at the Fermi level are averaged over about 0.1 eV.", "A label such as Rb1 counts that element's sites, in the structure's order.", "The formation energy is relative to bcc Rb, bcc Li, solid Hg and F₂ molecules.", "Our list of phases has no other structure of this formula, so none was compared.", "Without a U, r²SCAN can turn an insulating oxide or halide with moments into a metal.", "r²SCAN can give a metal moments that are too large, or that the real one lacks, and can choose the wrong order."], "caution": "Some of these results are doubtful; see the notes after them.", "structure": {"cell": {"a": 5.95, "c": 7.766}, "sites": [["Rb", "1a", 0, 0, 0], ["Rb", "2d", "1/3", "2/3", 0.3368], ["Li", "2d", "1/3", "2/3", 0.7764], ["Hg", "1b", 0, 0, 0.5], ["F", "2d", "1/3", "2/3", 1], ["F", "6i", 0.1699, 0.8301, 0.6719]], "relaxed_in": "r²SCAN", "before_relaxation": {"source": "a calculated one from the Alexandria database", "space_group": "P-3m1", "cell": {"a": 6.108, "c": 7.913}, "sites": [["Rb", "1a", 0, 0, 0], ["Rb", "2d", "1/3", "2/3", 0.3333], ["Li", "2d", "1/3", "2/3", 0.7712], ["Hg", "1b", 0, 0, 0.5], ["F", "2d", "1/3", "2/3", 0.9981], ["F", "6i", 0.1689, 0.8311, 0.6743]]}}, "values": {"formation_energy_eV_per_atom": -2.497, "energy_above_hull_meV_per_atom": 64, "cohesive_energy_eV_per_atom": 3.42, "band_gap_eV": 0.0, "states_at_fermi_level_per_eV_per_atom": 0.6, "unenhanced_sommerfeld_coefficient_mJ_per_K2_per_mol_of_atoms": 1.41, "density_g_per_cm3": 4.34, "volume_Å3_per_atom": 17.01, "magnetic_order": "ferromagnetic", "kind_of_order_is_decided_in_this_method": true, "net_moment_μB_per_formula_unit": 1.0, "formation_energy_with_spin_orbit_eV_per_atom": -2.499, "band_gap_with_spin_orbit_eV": 0.0, "states_at_fermi_level_with_spin_orbit_per_eV_per_atom": 0.61, "dimensions_of_bonding": 3, "is_polar": false, "nearest_neighbours_Å": {"Li–F": 1.74, "Hg–F": 2.2, "Rb–F": 2.62}, "neighbours": {"Rb1": "12 F (6 at 3.09 and 6 at 3.44 Å)", "Rb2": "10 F (1 at 2.62, 6 at 2.98 and 3 at 3.10 Å)", "Li": "4 F (1 at 1.74 and 3 at 1.87 Å) [LiF₄ tetrahedron, angles 103 to 116°]", "Hg": "6 F at 2.20 Å [HgF₆ octahedron]", "F1": "1 Li at 1.74 Å and 4 Rb (1 at 2.62 and 3 at 3.44 Å)", "F2": "1 Li at 1.87 Å, 1 Hg at 2.20 Å and 4 Rb (2 at 2.98, 1 at 3.09 and 1 at 3.10 Å)"}, "shortest_distances_of_other_pairs_Å": {"Rb–Li": 3.41, "Rb–Hg": 3.66}, "lowest_mixture_of_other_formulas": [{"formula": "Rb2HgF5", "space_group": "C2/c", "share_of_atoms": 0.571, "formation_energy_eV_per_atom": -2.179, "structure_is_by_analogy": true}, {"formula": "LiF", "space_group": "Fm-3m", "share_of_atoms": 0.286, "formation_energy_eV_per_atom": -3.171, "structure_is_from": "the Materials Project"}, {"formula": "RbF", "space_group": "Fm-3m", "share_of_atoms": 0.143, "formation_energy_eV_per_atom": -2.87, "structure_is_from": "the Materials Project"}], "energy_above_that_mixture_meV_per_atom": 64}, "notes_on_the_results": {"notes": ["Through its 4 F, Li shares corners with 3 Hg. Through its 6 F, Hg shares corners with 6 Li. That count leaves out Rb.", "The Hg ions lie on a symmetry axis and, by a rough count from the net moment, may have their d level partly filled. Uniform strains that split it led to no clearly lower state, but no run started from a Jahn–Teller distortion that alternates from ion to ion. So r²SCAN could have missed a gap that needs such a distortion, or an order of the orbitals or charges.", "Its Fermi level lies less than 0.1 eV below a gap of about 4.4 eV, with 1 hole between them for every 14 atoms."]}, "run_times": {"relaxation_and_ground_state": ["The learned potential PET-MAD, first guess at the structure, which DFT may not use (14 atoms): 13 s on 4 vCPUs (Intel Xeon).", "r²SCAN single point, 4 runs (14 atoms): from 8 s (36 k-points, spin-polarised) to 39 s (144 k-points, spin-polarised, light settings) on 4 vCPUs (Intel Xeon), summing to 97 s.", "r²SCAN single point, 10 runs (spin-polarised): from 7 s (14 atoms, 100 k-points, light settings) to 96 s (56 atoms, 60 k-points, light settings) on 16 vCPUs (Intel Xeon), summing to 4.4 min.", "r²SCAN relaxation (14 atoms, 240 k-points, spin-polarised, 5 steps): 26 s on 16 vCPUs (Intel Xeon).", "r²SCAN single point with band energies, 3 runs (14 atoms, 486 k-points, spin-polarised): from 24 s (bands at 6 k-points) to 30 s (bands at 117 k-points) on 16 vCPUs (Intel Xeon), summing to 81 s.", "r²SCAN single point with density of states (14 atoms, 100 k-points, 800-point k-mesh for the density of states, spin-polarised): 19 s on 16 vCPUs (Intel Xeon).", "r²SCAN+SOC single point with density of states (14 atoms, 100 k-points, 800-point k-mesh for the density of states): 42 s on 16 vCPUs (Intel Xeon).", "Together these used 2.0 vCPU-hours."]}}